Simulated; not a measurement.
{"step": "NH3* → NH2* + H*", "covered_by": "Al(CH3)*, 6 in the cell, or 6.6 a nm²", "face": "CoAl(110)", "about": "Part of a network of reactions for the thermal atomic layer deposition of CoAl on itself. The slab was cut from the crystal at rev-vdW-DF2's lattice (a = 2.839 Å), and is 6.2 Å thick, with its lowest 50% of atoms held and Al and Co outermost. It's the face that NiAl and RhAl have lowest in rev-vdW-DF2, and its surface energy is 5% above that of CoAl's own lowest, (210), at the middle of the film's range of chemical potentials. In rev-vdW-DF2's tests of this slab with Cl, CO and an adatom, a finer k-mesh than the energies' moved an energy of adsorption by up to 0.02 eV (0.8%), a wider cell (where the site was the same) by 0.006 eV (0.3%), and more held layers by 0.04 eV (1.9%), where the percentages are of those energies' mean size. The clean slab has no moment in rev-vdW-DF2, but r²SCAN+rVV10 has a magnetic state that is 41 meV an atom lower, which isn't used.", "method": "Plane-wave PAW DFT in our DFT code. rev-vdW-DF2 made the structures and vibrations, from starts that learned potentials proposed, and r²SCAN+rVV10, optB88-vdW and RPBE are single points on those structures. optB88-vdW is close kin to rev-vdW-DF2, so their agreement shows little. RPBE has no dispersion, so it binds large fragments too weakly, to the slab and to each other. A star marks what is adsorbed. Energies are electronic, with no zero-point energy unless they say so. PET-MAD ran with D3 dispersion. The slab is Al32Co32, with its lowest 32 atoms held, in a cell of 0.91 nm² by 22.5 Å, with a dipole correction. Its k-mesh is 2×2 shifted for structures and 3×3 shifted for energies, which are extrapolated from a Gaussian smearing of 0.2 eV. Each energy had a search for lower electronic states. rev-vdW-DF2's also tested for a magnet, and the other methods have spin only where it found one. In a bond or a structure the slab's atoms are marked (s) and the layer's (l), and z is from the slab's highest atom under the layer alone. Atoms count as bonded within 1.22 times the sum of their covalent radii plus 0.1 Å, and hollows of different stacking aren't told apart. Wavenumbers are with the slab held still, so by the reduced mass the stretch of a bond to one of its atoms is too low, by up to about half where that atom is much the lighter. The layer is held still too, so the stretch of a heavy atom's bond to one of its light atoms can be several times too low. The layer's copies are spectators, and whatever the equation names is added to them. Every structure has that same count, which stay whole on the slab but are arranged anew, and its energy is taken against the layer alone, as its own search arranged it, which needn't be the lowest way. What is added can squeeze the spectators into the rest of a small cell, which can cost more than on a wide face at this coverage. Only a metal atom that is added, bare or in a complex, may bond to spectators, and not if one of its ligands is their like. Any other bond to one counts as another species, and so as another step. Whether such a layer would form, or last at a process's temperature, isn't tested here. Each reactant and product is at its lowest found, in a cell of its own with the whole layer.", "the_layer_alone_in_rev-vdW-DF2": {"copies_by_their_bonds": {"Al to 2 Al and 2 Co": 6}, "contacts_of_bonding_length_between_copies": {"Al–Al": 4}}, "search": "The learned potential PET-MAD began 18 scans and 40 guesses with the bonds half made, tried tops in 112 further arrangements of the spectators, and refined the lowest. DFT tried 1 of its lowest paths, and a lower one may exist. Moves between sites, of the spectators too, are taken to be faster than the step.", "known_errors": ["Against 15 barriers of small molecules on Ru, Rh, Ir and NiAl, derived from measurements (three are those of functionals that match molecular beams, one of them RPBE), the mean absolute error was 0.41 eV (46% of the mean size) in rev-vdW-DF2, 0.50 (55%) in r²SCAN+rVV10, 0.35 (39%) in optB88-vdW and 0.16 (18%) in RPBE. On average rev-vdW-DF2 put the 7 from the gas 0.56 eV (77%) too low, the 5 splittings on the surface 0.29 eV (31%) too low and the 3 recombinations 0.28 eV (22%) too high. In rev-vdW-DF2, 29 differences between them of over 0.2 eV (0.87 on average) were 58% off, and 86% had the right sign. So rev-vdW-DF2 missed our pass mark (0.2 eV and 25%, with differences under 50% off and 85% right in sign). RPBE met it. Trends between faces are barely tested. No measured case had a halogen, a precursor or a large ligand, or was on Mo or a silicide.", "That check is of clean faces. Among spectators only two values were checked, water's binding among O on Ru and CO's barrier to burning among O on Rh (with 0.44 of a layer, against the measured 0.5), and the mean absolute error was 0.18 eV (20% of the mean size) in rev-vdW-DF2, 0.33 (37%) in r²SCAN+rVV10, 0.18 (21%) in optB88-vdW and 0.27 (30%) in RPBE. These are too few for a pass.", "A lower arrangement may exist. A fragment that is no step's reactant has seldom had such a start.", "Of 161 random states and tops on covered faces, a search twice as long from another seed found one lower by over 0.1 eV for 29 (18%), by 1.12 eV at most, and only a higher one for 25. It found one for 1 of the 2 that had none.", "In 14 random cases with no spin in the narrower cells, VASP's r²SCAN+rVV10 gave the saddles' heights over their two ends within 0.008 eV of this program's on average (1.0% of their mean size), and 0.04 eV at worst."], "outcome": "The top is a saddle that was converged on DFT's forces, with a negative curvature along its mode. DFT relaxations from its two sides gave the structures before and after it. Those could stop at 0.05 eV/Å, so either may be a shelf and no true minimum.", "top_above_the_reactants_eV": {"covered": {"rev-vdW-DF2": 1.13, "r²SCAN+rVV10": 0.93, "optB88-vdW": 1.25, "RPBE": 1.35, "range": "0.42 eV, 36% of their mean size (0.32 eV without RPBE)"}, "clean": {"rev-vdW-DF2": 0.92, "r²SCAN+rVV10": 0.95, "optB88-vdW": 0.94, "RPBE": 1.08}}, "top_above_the_free_molecule_eV": {"covered": {"rev-vdW-DF2": 0.77, "r²SCAN+rVV10": 0.48, "optB88-vdW": 0.85, "RPBE": 1.69, "range": "1.21 eV, 128% of their mean size (0.37 eV without RPBE)", "signs": "agree"}, "clean": {"rev-vdW-DF2": -0.03, "r²SCAN+rVV10": -0.17, "optB88-vdW": 0.03, "RPBE": 0.58}}, "top_above_the_products_eV": {"covered": {"rev-vdW-DF2": 1.13, "r²SCAN+rVV10": 1.24, "optB88-vdW": 1.16, "RPBE": 1.11, "range": "0.13 eV, 11% of their mean size (0.11 eV without RPBE)"}, "clean": {"rev-vdW-DF2": 1.33, "r²SCAN+rVV10": 1.41, "optB88-vdW": 1.37, "RPBE": 1.29}}, "reaction_energy_eV": {"covered": {"rev-vdW-DF2": 0.0, "r²SCAN+rVV10": -0.3, "optB88-vdW": 0.1, "RPBE": 0.24, "range": "0.54 eV, 338% of their mean size (0.40 eV without RPBE)", "signs": "differ"}, "clean": {"rev-vdW-DF2": -0.41, "r²SCAN+rVV10": -0.46, "optB88-vdW": -0.42, "RPBE": -0.22}}, "rise_of_the_top_from_the_clean_face_eV": {"rev-vdW-DF2": 0.8, "r²SCAN+rVV10": 0.65, "optB88-vdW": 0.82, "RPBE": 1.11, "range": "0.46 eV, 54% of their mean size (0.17 eV without RPBE)", "signs": "agree"}, "rates": {"about": "By transition-state theory, at kT/h over the highest in free energy of the top and the two sides, with no tunnelling, diffusion or count of equivalent paths. Where two fragments meet, a constant is per site, and is to be multiplied by both coverages. The adsorbate's atoms vibrate harmonically on a rigid slab, with imaginary modes and those under 50 cm⁻¹ raised to that, which understates the entropy of what is loosely bound. They leave out the layer's own vibrations and the entropy of its arrangements.", "°C": [200, 300, 400], "forward": {"rev-vdW-DF2_zero_point_change_to_the_top_eV": -0.17, "rev-vdW-DF2_prefactor_over_the_top_at_300_°C_per_s": "3.1e+12", "log10_rate_constant_per_s": {"rev-vdW-DF2": [2.2, 4.0, 5.3], "r²SCAN+rVV10": [4.3, 5.8, 6.8], "optB88-vdW": [0.9, 3.0, 4.4], "RPBE": [-0.1, 2.1, 3.7], "range": [4.4, 3.7, 3.1], "range_without_RPBE": [3.4, 2.8, 2.4]}}, "backward": {"rev-vdW-DF2_zero_point_change_to_the_top_eV": 0.0, "rev-vdW-DF2_prefactor_over_the_top_at_300_°C_per_s": "9.6e+12", "log10_rate_constant_per_s": {"rev-vdW-DF2": [0.9, 3.0, 4.5], "r²SCAN+rVV10": [-0.3, 2.1, 3.7], "optB88-vdW": [0.6, 2.8, 4.3], "RPBE": [1.1, 3.2, 4.6], "range": [1.4, 1.1, 0.9], "range_without_RPBE": [1.2, 0.9, 0.8]}}, "from_the_gas": {"about": "Of an ideal gas that is trapped at every collision, and then either leaves or takes this step, on 15 sites a nm². It assumes a free way to where the path begins, which may be a ready hole in the layer, so the real chance may be orders of magnitude lower.", "collisions_per_site_and_s_at_10_Pa": [20000.0, 18000.0, 16000.0], "log10_chance_per_collision_if_the_way_in_is_free": {"rev-vdW-DF2": [-11.0, -9.6, -8.6], "r²SCAN+rVV10": [-7.8, -7.0, -6.3], "optB88-vdW": [-11.7, -10.2, -9.1], "RPBE": [-20.8, -17.7, -15.5], "range": [13.0, 10.7, 9.2], "range_without_RPBE": [3.9, 3.2, 2.8]}}}, "in_rev-vdW-DF2": {"apart": {"NH3*": "N to 1 Al", "H*": "H to 2 Co", "NH2*": "N to 1 Al and 1 Co"}, "along_the_path": {"before": {"eV_against_the_top_on_the_structures_mesh": -0.94, "parting_N1–H3_Å": 1.03, "bonded": "N to 1 Co"}, "top": {"eV_against_the_top_on_the_structures_mesh": 0.0, "parting_N1–H3_Å": 1.37, "bonded": "N to 1 Al and 1 Co; H to 1 Co"}, "after": {"eV_against_the_top_on_the_structures_mesh": -0.84, "parting_N1–H3_Å": 2.41, "bonded": "N to 1 Al and 1 Co; H to 1 Al and 1 Co"}}, "at_the_top": {"bonds_to_the_slab_Å": {"N1–Co(s)": [2.11], "N1–Al(s)": [2.12], "H3–Co(s)": [1.56]}, "own_bonds_Å": {"N1–H2": 1.03, "N1–H4": 1.03}, "bader_charge_e": -0.37, "bader_charges_e": {"N1": -1.2, "H2": 0.37, "H3": 0.1, "H4": 0.36}, "work_function_eV": {"the_layer_alone": 4.23, "with_it": 3.97}, "wavenumbers_cm-1": "1060i 199 239 365 407 612 896 1046 1464 1766 3277 3385", "to_the_nearest_spectators_Å": ["H2–Al(l) 2.87", "H4–Al(l) 2.95", "N1–Al(l) 3.46"], "structure_Å": "N1 0.00 0.00 1.72; H2 -0.12 -0.86 2.27; H3 1.30 -0.28 1.41; H4 0.10 0.81 2.35; Al(s) -1.36 -0.03 0.10; Co(s) 1.05 -0.02 -0.11; Al(l) -1.32 -3.41 1.76; Al(l) -1.21 3.39 1.81; Al(l) -3.20 1.32 1.84"}}, "notes": ["In RPBE the reactant lies above the free molecule at this structure, so barriers and rates from that state mean little there."], "run_times": ["a search for a fragment's layers with the learned potential PET-MAD (119 atoms): 3,109 s on 16 vCPUs (AMD EPYC).", "anneals by molecular dynamics, and relaxations with a learned potential, and not DFT (94 atoms): 116 s on one shared H100.", "relaxations with a learned potential, and not DFT (94 atoms): 1 s on one shared H100.", "rev-vdW-DF2 relaxation of a slab in our DFT code, 5 runs (94 atoms): 56 to 166 s each on 16 vCPUs (AMD EPYC).", "rev-vdW-DF2 single point on a slab in our DFT code, with a search for lower electronic states, 4 runs (94 to 98 atoms): 30 to 2,098 s each on 16 vCPUs (AMD EPYC, Intel Xeon).", "a search for a fragment's poses with the learned potential PET-MAD (68 atoms): 87 s on 16 vCPUs (AMD EPYC).", "a search for a step's saddles with the learned potential PET-MAD, 2 runs (68 to 98 atoms): 1,236 to 2,434 s each on 16 vCPUs (AMD EPYC).", "a search for a fragment's poses among spectators with the learned potential PET-MAD (98 atoms): 443 s on 16 vCPUs (AMD EPYC).", "rev-vdW-DF2 search for a saddle and its ends in our DFT code, with the learned potential PET-MAD choosing the steps (98 atoms): 259 s on 16 vCPUs (Intel Xeon).", "r²SCAN+rVV10 single point on a slab in our DFT code, with a search for lower electronic states, 2 runs (94 to 98 atoms): 104 to 142 s each on 16 vCPUs (AMD EPYC, Intel Xeon).", "optB88-vdW single point on a slab in our DFT code, with a search for lower electronic states, 2 runs (94 to 98 atoms): 49 to 57 s each on 16 vCPUs (AMD EPYC, Intel Xeon).", "RPBE single point on a slab in our DFT code, with a search for lower electronic states, 2 runs (94 to 98 atoms): 18 to 19 s each on 16 vCPUs (AMD EPYC).", "rev-vdW-DF2 force constants of an adsorbate by finite differences in our DFT code (98 atoms): 430 s on 16 vCPUs (Intel Xeon)."]}